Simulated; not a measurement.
{"subject": "A step of wet etching: the Si–N bond of Si(NH₂)(OH)₂–NHSiH₃, attacked in water by H₂F₃⁻, with 3 further water molecules", "context": "The cluster is a free molecule that stands for one site of silicon nitride, with no lattice to hold it. The etchant is met in concentrated HF. Clusters and etchants are crossed systematically, so this needn't be a workable etch, and one step's rate isn't a film's etch rate.", "cluster_smiles": "N[Si:1](O)(O)[NH:2][SiH3]", "etchant_smiles": "[F-:3].F.F", "numbered_atoms": "1 is the centre, 2 leaves it, and 3 or an atom like it attacks. Protons on N, O, S and halogens are free to move, so the names are of the starting forms.", "total_charge": -1, "method": {"search": "A learned potential (OrbMol-v2), with a correction for the solvent that we fitted to DFT, searched at random for the complexes, intermediates and saddles, with protons passing directly or by way of the other molecules. It kept only paths on which the named etchant breaks the named bond, though a water may bind the centre too, and which leave the cluster's other bonds whole. So an attack by another of the molecules, on another bond or on a capping group may be faster. Most of that search ran on a quicker network that we taught to copy the potential, which then refined the lowest. All structures are closed shells, so no path by way of radicals, or of the solid's own electrons and holes, was searched.", "structures_and_vibrations": "B3LYP-D4 in PySCF, in a C-PCM continuum of water with SMD's radii (but at least 2 Å for metals), then converged the lowest candidates, followed each saddle downhill to both its ends by relaxations in short steps, and gave the vibrations, by differences of its forces. Its basis is def2-SVP on H to F, and def2-TZVP on heavier atoms without the main groups' f functions, with diffuse functions on N, chalcogens and halogens. Every structure, vibration and energy here is from DFT or beyond. ", "energies": "Final energies are single points by PySCF, in the def2-TZVPD basis with density fitting, in SMD's continuum of water at 25 °C, with SMD18's radii for Br and I and at least 2 Å for each metal. Elements past Kr have def2's scalar-relativistic core potentials, and there is no other relativity, no spin–orbit coupling and no counterpoise correction. The second continuum is C-PCM, with 1.2 times the van der Waals radii (1.32 Å for H, and at least 2.4 Å for metals) and no surface tensions. The values in a vacuum are on the same structures. There most ions with two or more negative charges don't bind their last electrons, which only the basis holds in. CCSD(T) is a composite estimate of its basis limit in a vacuum, with ωB97M-V's solvation energy added: Hartree–Fock in quadruple zeta, MP2's correlation extrapolated from triple and quadruple zeta (both by PySCF), and Psi4's DLPNO-CCSD(T) less its local MP2 in triple zeta, with its normal cut-offs, but for a tight one on pairs and looser ones on triples. The bases are jun-cc-pV(n+d)Z for H, B to F and Al to Cl, cc-pwCVnZ for the d block, and aug-cc-pwCVnZ less its highest diffuse shell for the heavier p block, with core potentials from Cu on. The d block's outer cores and the heavier p block's d shells are correlated, and other cores are frozen. On 14 small reactions of ours, the local approximation was 0.014 eV (0.6% of their mean size) from canonical CCSD(T) on average, and at most 0.04 eV (3%), and bound every complex a little too weakly.", "charges_and_bond_orders": "Charges, Wiberg's bond orders (both in intrinsic atomic orbitals) and frontier levels are ωB97M-V's in SMD. Atoms are numbered by their lines in that point's own structure, and angles are in degrees.", "free_energies": "A free energy adds to each method's energy the zero-point and thermal terms of a rigid rotor and harmonic oscillator, with Grimme's free-rotor entropy for soft modes, at 1 mol/L. Each state is the lowest arrangement that was found for it, with no symmetry number or entropy of conformers, so values are for one bond. Changes of conformer and of hydrogen bonds, the moves of protons away from an intermediate's centre or within the reactants' and products' complexes, and a metal's uptake of water are all taken to be fast.", "barriers_and_rates": "The barrier is the largest rise in free energy along the path, from the separate reactants, their complex, or any intermediate that is reached before that rise's top. B3LYP-D4, with estimated thermal terms, judges which minima off the path are so reached. But where such a minimum seemed deep enough to raise the barrier, and its way in lay within about 30 kJ/mol of that top, ωB97M-V at 25 °C settles it for all methods. Every method's barrier is along the path that is lowest by ωB97M-V, which needn't be its own lowest. Rates are Eyring's, with no tunnelling or recrossing. The continuum is that of pure water at 25 °C at every temperature, which is a rough stand-in for a hot or concentrated bath, and its own entropy is counted in the energy. Bringing molecules together costs a gas's entropy here, so a barrier from the separate reactants probably grows too fast with temperature, by roughly 15 kJ/mol in 100 K, and these rates give no reliable activation energy."}, "known_errors": "These calculations missed their check against measurements, in every method. On 31 measured rates of molecules in water, ωB97M-V's barriers are 13 kJ/mol (17%) off on average, which is over a hundredfold in rate. It orders 49 of 53 clearly different pairs of molecules' rates rightly, but its differences are about as far off as the measured ones are large. Against 19 etch rates of Si, Ge and their compounds, each taken as one site's barrier, it's 27 kJ/mol (30%) off, and orders only 16 of 21 clear pairs rightly, so it doesn't predict selectivities. Its 22 activation energies are 30 kJ/mol (51%) too low on average. No molecule tested an oxidation, fluoride's attack on Si, or any bond of Si or Ge but Si–O, and nothing tested HfO₂, ZrO₂, a low-k film or any III–V compound but AlN. For Si–N bonds, ωB97M-V's barriers are 38 kJ/mol (40%) too low on average against six etch rates of silicon nitride, and they wrongly make it faster than silica in dilute HF. In our own tests, three new searches in place of the one, with an earlier and less thorough way of following them up, moved 102 barriers by 4 kJ/mol (6%) on average, 13 of them by over 10, and by at most 26. Converging and vibrating the structures again in a triple-zeta basis on every atom moved 21 smaller cases' barriers by 1.2 kJ/mol (1.4%) on average, and by at most 4. The forces leave out the grid's response. Adding it, on a finer grid, moved 34 structures' free energies by 0.3 kJ/mol on average (0.4% of a typical barrier), and by at most 3.", "separate_reactants": {"about": "The zero of every level is the cluster alone at 1 mol/L, and the etchant together with its waters at 1 mol/L, each in the continuum.", "cluster": {"centre": "Si2", "centre's_charge": 1.86, "centre's_neighbours": [{"atoms": "Si2–N5", "group": "NH(Si), which leaves", "length_ang": 1.712, "bond_order": 0.77, "charge": -1.21, "hydrogen_bonds_accepted": 0}, {"atoms": "Si2–N1", "group": "NH₂", "length_ang": 1.702, "bond_order": 0.82, "charge": -1.06, "hydrogen_bonds_accepted": 0, "angle_from_the_leaving_atom": 106}, {"atoms": "Si2–O3", "group": "OH", "length_ang": 1.654, "bond_order": 0.73, "charge": -0.92, "hydrogen_bonds_accepted": 0, "angle_from_the_leaving_atom": 109}, {"atoms": "Si2–O4", "group": "OH", "length_ang": 1.652, "bond_order": 0.73, "charge": -0.92, "hydrogen_bonds_accepted": 0, "angle_from_the_leaving_atom": 116}], "highest_filled_eV": -9.801, "lowest_empty_eV": 0.714}, "etchant_with_its_waters": {"molecules": "HF₂⁻ + HF + 3 H₂O", "highest_filled_eV": -11.493}}, "mechanism": "associative: the centre takes a new group, and the bond breaks afterwards", "lowest_path_found": [{"point": "the reactants' complex", "molecules": "Si₂H₉N₂O₂⁺ + HF₂⁻ + F⁻ + 3 H₂O", "free_energy_at_25_C_kJ_per_mol": {"ωB97M-V": -0.5, "PBE0-D3(BJ)": -5.5, "r²SCAN-D4": -12.7, "LC-ωPBE-D3(BJ)": 1.2, "ωB97M-V in C-PCM": 5.0}, "energy_without_thermal_terms_by_ωB97M-V_kJ_per_mol": -74.9, "centre": "Si2", "centre's_charge": 1.88, "centre's_neighbours": [{"atoms": "Si2–N5", "group": "NH(Si), which leaves", "length_ang": 1.691, "bond_order": 0.81, "charge": -1.22, "hydrogen_bonds_accepted": 0}, {"atoms": "Si2–N1", "group": "NH₃", "length_ang": 1.826, "bond_order": 0.55, "charge": -0.83, "hydrogen_bonds_accepted": 0, "angle_from_the_leaving_atom": 108}, {"atoms": "Si2–O3", "group": "OH", "length_ang": 1.617, "bond_order": 0.82, "charge": -0.94, "hydrogen_bonds_accepted": 0, "angle_from_the_leaving_atom": 116}, {"atoms": "Si2–O4", "group": "OH", "length_ang": 1.621, "bond_order": 0.81, "charge": -0.93, "hydrogen_bonds_accepted": 0, "angle_from_the_leaving_atom": 108}]}, {"point": "saddle 1", "what": "Between the two ends of its descents, Si2–F7 forms.", "unstable_mode_per_cm": "134i", "that_mode_mostly_changes": ["Si2–F7"], "free_energy_at_25_C_kJ_per_mol": {"ωB97M-V": 8.7, "PBE0-D3(BJ)": 18.3, "r²SCAN-D4": 4.5, "LC-ωPBE-D3(BJ)": 16.7, "ωB97M-V in C-PCM": 23.4}, "energy_without_thermal_terms_by_ωB97M-V_kJ_per_mol": -68.7, "centre": "Si2", "centre's_charge": 1.86, "centre's_neighbours": [{"atoms": "Si2–N5", "group": "NH(Si), which leaves", "length_ang": 1.696, "bond_order": 0.82, "charge": -1.18, "hydrogen_bonds_accepted": 0}, {"atoms": "Si2–N1", "group": "NH₃", "length_ang": 1.842, "bond_order": 0.54, "charge": -0.8, "hydrogen_bonds_accepted": 0, "angle_from_the_leaving_atom": 114}, {"atoms": "Si2–O3", "group": "OH", "length_ang": 1.643, "bond_order": 0.76, "charge": -0.9, "hydrogen_bonds_accepted": 0, "angle_from_the_leaving_atom": 123}, {"atoms": "Si2–O4", "group": "OH", "length_ang": 1.645, "bond_order": 0.75, "charge": -0.95, "hydrogen_bonds_accepted": 0, "angle_from_the_leaving_atom": 103}, {"atoms": "Si2–F7", "group": "F", "length_ang": 2.361, "bond_order": 0.15, "charge": -0.68, "hydrogen_bonds_accepted": 2, "angle_from_the_leaving_atom": 78}]}, {"point": "intermediate 1", "what": "an adduct", "molecules": "Si₂H₉N₂O₂F + HF₂⁻ + 3 H₂O", "free_energy_at_25_C_kJ_per_mol": {"ωB97M-V": -44.2, "PBE0-D3(BJ)": -34.2, "r²SCAN-D4": -50.0, "LC-ωPBE-D3(BJ)": -34.3, "ωB97M-V in C-PCM": -32.8}, "energy_without_thermal_terms_by_ωB97M-V_kJ_per_mol": -131.7, "centre": "Si2", "centre's_charge": 1.85, "centre's_neighbours": [{"atoms": "Si2–N5", "group": "NH(Si), which leaves", "length_ang": 1.728, "bond_order": 0.77, "charge": -1.19, "hydrogen_bonds_accepted": 0}, {"atoms": "Si2–N1", "group": "NH₃", "length_ang": 1.99, "bond_order": 0.42, "charge": -0.77, "hydrogen_bonds_accepted": 0, "angle_from_the_leaving_atom": 90}, {"atoms": "Si2–O3", "group": "OH", "length_ang": 1.688, "bond_order": 0.67, "charge": -0.89, "hydrogen_bonds_accepted": 1, "angle_from_the_leaving_atom": 122}, {"atoms": "Si2–O4", "group": "OH", "length_ang": 1.668, "bond_order": 0.71, "charge": -0.9, "hydrogen_bonds_accepted": 1, "angle_from_the_leaving_atom": 122}, {"atoms": "Si2–F8", "group": "F", "length_ang": 1.711, "bond_order": 0.49, "charge": -0.63, "hydrogen_bonds_accepted": 0, "angle_from_the_leaving_atom": 91}]}, {"point": "saddle 2", "what": "Between the two ends of its descents, H23 moves from O10 to N5.", "unstable_mode_per_cm": "973i", "that_mode_mostly_changes": ["O10–H23", "N5–H23"], "free_energy_at_25_C_kJ_per_mol": {"ωB97M-V": -3.5, "PBE0-D3(BJ)": -4.2, "r²SCAN-D4": -21.9, "LC-ωPBE-D3(BJ)": -3.6, "ωB97M-V in C-PCM": 10.3}, "energy_without_thermal_terms_by_ωB97M-V_kJ_per_mol": -87.6, "centre": "Si2", "centre's_charge": 1.87, "centre's_neighbours": [{"atoms": "Si2–N5", "group": "NH₂(Si), which leaves", "length_ang": 1.817, "bond_order": 0.58, "charge": -1.06, "hydrogen_bonds_accepted": 0}, {"atoms": "Si2–N1", "group": "NH₃", "length_ang": 1.941, "bond_order": 0.45, "charge": -0.79, "hydrogen_bonds_accepted": 0, "angle_from_the_leaving_atom": 90}, {"atoms": "Si2–O3", "group": "OH", "length_ang": 1.666, "bond_order": 0.73, "charge": -0.91, "hydrogen_bonds_accepted": 0, "angle_from_the_leaving_atom": 121}, {"atoms": "Si2–O4", "group": "OH", "length_ang": 1.644, "bond_order": 0.77, "charge": -0.95, "hydrogen_bonds_accepted": 0, "angle_from_the_leaving_atom": 116}, {"atoms": "Si2–F9", "group": "F", "length_ang": 1.718, "bond_order": 0.49, "charge": -0.64, "hydrogen_bonds_accepted": 0, "angle_from_the_leaving_atom": 87}], "other_changing_bonds": [{"atoms": "N5–H23", "length_ang": 1.269, "bond_order": 0.45}, {"atoms": "O10–H23", "length_ang": 1.254, "bond_order": 0.39}]}, {"point": "intermediate 2", "what": "an adduct", "molecules": "Si₂H₁₀N₂O₂F⁺ + 2 F⁻ + 3 H₂O", "free_energy_at_25_C_kJ_per_mol": {"ωB97M-V": -34.7, "PBE0-D3(BJ)": -28.1, "r²SCAN-D4": -45.4, "LC-ωPBE-D3(BJ)": -30.0, "ωB97M-V in C-PCM": -20.1}, "energy_without_thermal_terms_by_ωB97M-V_kJ_per_mol": -129.1, "centre": "Si2", "centre's_charge": 1.88, "centre's_neighbours": [{"atoms": "Si2–N5", "group": "NH₂(Si), which leaves", "length_ang": 1.966, "bond_order": 0.47, "charge": -0.96, "hydrogen_bonds_accepted": 0}, {"atoms": "Si2–N1", "group": "NH₃", "length_ang": 1.942, "bond_order": 0.45, "charge": -0.76, "hydrogen_bonds_accepted": 0, "angle_from_the_leaving_atom": 176}, {"atoms": "Si2–O3", "group": "OH", "length_ang": 1.637, "bond_order": 0.78, "charge": -0.95, "hydrogen_bonds_accepted": 0, "angle_from_the_leaving_atom": 93}, {"atoms": "Si2–O4", "group": "OH", "length_ang": 1.642, "bond_order": 0.77, "charge": -0.94, "hydrogen_bonds_accepted": 0, "angle_from_the_leaving_atom": 93}, {"atoms": "Si2–F9", "group": "F", "length_ang": 1.647, "bond_order": 0.56, "charge": -0.6, "hydrogen_bonds_accepted": 0, "angle_from_the_leaving_atom": 89}]}, {"point": "saddle 3", "what": "Between the two ends of its descents, Si2–N5 breaks.", "unstable_mode_per_cm": "46i", "that_mode_mostly_changes": ["Si2–N5"], "free_energy_at_25_C_kJ_per_mol": {"ωB97M-V": -5.5, "PBE0-D3(BJ)": -1.3, "r²SCAN-D4": -21.4, "LC-ωPBE-D3(BJ)": 4.9, "ωB97M-V in C-PCM": 0.6}, "energy_without_thermal_terms_by_ωB97M-V_kJ_per_mol": -92.9, "centre": "Si2", "centre's_charge": 1.95, "centre's_neighbours": [{"atoms": "Si2–N5", "group": "NH₂(Si), which leaves", "length_ang": 2.814, "bond_order": 0.1, "charge": -1.02, "hydrogen_bonds_accepted": 0}, {"atoms": "Si2–N1", "group": "NH₃", "length_ang": 1.836, "bond_order": 0.55, "charge": -0.81, "hydrogen_bonds_accepted": 0, "angle_from_the_leaving_atom": 174}, {"atoms": "Si2–O3", "group": "OH", "length_ang": 1.598, "bond_order": 0.86, "charge": -0.94, "hydrogen_bonds_accepted": 1, "angle_from_the_leaving_atom": 80}, {"atoms": "Si2–O4", "group": "OH", "length_ang": 1.607, "bond_order": 0.81, "charge": -0.93, "hydrogen_bonds_accepted": 0, "angle_from_the_leaving_atom": 81}, {"atoms": "Si2–F8", "group": "F", "length_ang": 1.604, "bond_order": 0.63, "charge": -0.58, "hydrogen_bonds_accepted": 0, "angle_from_the_leaving_atom": 76}]}, {"point": "the products' complex", "molecules": "SiH₅NO₂F₂ + SiH₅N + F⁻ + 3 H₂O", "free_energy_at_25_C_kJ_per_mol": {"ωB97M-V": -81.6, "PBE0-D3(BJ)": -70.8, "r²SCAN-D4": -85.5, "LC-ωPBE-D3(BJ)": -70.7, "ωB97M-V in C-PCM": -66.0}, "energy_without_thermal_terms_by_ωB97M-V_kJ_per_mol": -159.6, "centre": "Si2", "centre's_charge": 1.95, "centre's_neighbours": [{"atoms": "Si2–N5", "group": "NH₂(Si), which leaves", "length_ang": 4.195, "bond_order": 0, "charge": -1.04, "hydrogen_bonds_accepted": 1}, {"atoms": "Si2–N1", "group": "NH₃", "length_ang": 1.948, "bond_order": 0.44, "charge": -0.77, "hydrogen_bonds_accepted": 0}, {"atoms": "Si2–O3", "group": "OH", "length_ang": 1.676, "bond_order": 0.69, "charge": -0.9, "hydrogen_bonds_accepted": 1}, {"atoms": "Si2–O4", "group": "OH", "length_ang": 1.639, "bond_order": 0.77, "charge": -0.95, "hydrogen_bonds_accepted": 0}, {"atoms": "Si2–F8", "group": "F", "length_ang": 1.694, "bond_order": 0.52, "charge": -0.65, "hydrogen_bonds_accepted": 0}, {"atoms": "Si2–F9", "group": "F", "length_ang": 1.648, "bond_order": 0.57, "charge": -0.61, "hydrogen_bonds_accepted": 0}], "imaginary_modes_counted_as_real_per_cm": ["12i"]}], "net_reaction": {"about": "That bond's reaction with the neutral reagent, between separate molecules in the continuum with no explicit water, each at 1 mol/L but for water, which is pure. Against eight measured equilibria, ωB97M-V's net reactions are 28 kJ/mol (109%) too favourable for the four in which HF replaces a borate's OH, and 6 (47%) off on average for the rest. Against the NBS tables (Wagman et al., J. Phys. Chem. Ref. Data 11, Suppl. 2, 1982), ωB97M-V in SMD hydrates a lone HF 14 kJ/mol (43%) too weakly, and a water 4 kJ/mol (16%) too strongly, which by itself makes the side with HF too high.", "smiles": "F + N[Si](O)(O)N[SiH3] >> N[SiH3] + N[Si](O)(O)F", "free_energy_at_25_C_kJ_per_mol": {"ωB97M-V": -77.0, "PBE0-D3(BJ)": -72.2, "r²SCAN-D4": -81.1, "LC-ωPBE-D3(BJ)": -72.1, "CCSD(T)": -75.2, "ωB97M-V in C-PCM": -79.0}, "energy_without_thermal_terms_by_ωB97M-V_kJ_per_mol": -68.4}, "starts_in_the_search": 9365, "series": ["Si–NHSiH₃, with NH₂ or OH on the centre, in which what changes is the number of OH groups on the centre", "Si(NH₂)(OH)₂–NHSiH₃ with each etchant"], "structures_ang": {"the separate cluster": ["N 1.125 -1.254 0.279", "Si 0.935 0.319 -0.343", "O 1.594 0.679 -1.817", "O 1.819 1.352 0.594", "N -0.753 0.600 -0.397", "Si -1.995 -0.100 0.591", "H 2.022 -1.561 0.650", "H 0.606 -2.039 -0.111", "H 1.221 0.232 -2.591", "H 1.634 1.355 1.545", "H -1.071 1.319 -1.048", "H -1.664 -0.005 2.036", "H -2.218 -1.538 0.284", "H -3.253 0.641 0.328"], "the reactants' complex": ["N -0.405 1.049 0.334", "Si -0.208 -0.765 0.419", "O 1.179 -1.044 -0.365", "O -0.155 -1.178 1.986", "N -1.585 -1.477 -0.256", "Si -2.891 -2.339 0.489", "F -0.327 1.636 -2.249", "F 3.319 2.343 -0.124", "F 1.815 2.118 1.610", "O 1.797 0.079 3.297", "O 2.107 0.762 -2.025", "O -1.490 -0.531 -3.106", "H -1.274 1.367 0.777", "H -0.424 1.374 -0.679", "H 1.575 -0.378 -1.012", "H 0.576 -0.780 2.540", "H -1.678 -1.318 -1.271", "H -3.893 -2.625 -0.567", "H -2.445 -3.622 1.091", "H -3.533 -1.544 1.568", "H 2.641 2.244 0.683", "H 2.575 1.386 -1.430", "H 2.642 -0.394 3.257", "H 0.384 1.545 0.807", "H 1.220 1.183 -2.204", "H 1.909 0.865 2.704", "H -2.362 -0.288 -3.449", "H -1.072 0.331 -2.824"], "saddle 1": ["N 1.053 -0.696 0.078", "Si -0.714 -0.567 0.581", "O -1.113 1.010 0.805", "O -0.624 -1.150 2.117", "N -1.725 -1.683 -0.198", "Si -2.447 -1.681 -1.777", "F -0.754 0.261 -1.630", "F 2.327 1.707 0.454", "F 1.872 2.355 2.607", "O 1.196 -0.907 -2.924", "O 0.809 2.470 -1.702", "O 0.582 0.418 3.965", "H 1.569 0.201 0.242", "H 1.191 -0.925 -0.921", "H -1.197 1.502 -0.027", "H -0.194 -0.576 2.803", "H -2.057 -2.427 0.418", "H -3.388 -2.840 -1.729", "H -3.278 -0.493 -2.084", "H -1.521 -1.961 -2.898", "H 2.086 2.060 1.589", "H 1.381 2.279 -0.930", "H 1.832 -0.212 -3.150", "H 1.534 -1.418 0.627", "H 0.212 1.689 -1.743", "H 0.396 -0.422 -2.598", "H 1.041 1.151 3.491", "H -0.071 0.855 4.531"], "intermediate 1": ["N 0.176 0.931 -1.557", "Si 0.199 1.038 0.430", "O 1.824 0.605 0.283", "O -0.893 -0.218 0.552", "N -0.320 2.684 0.342", "Si -0.572 3.751 1.679", "F 0.262 -1.937 -2.598", "F 0.311 1.135 2.135", "F -1.759 -1.663 -1.560", "O 0.328 -2.561 1.528", "O -1.741 -3.861 0.108", "O 2.139 -2.065 -0.579", "H 0.827 1.609 -1.964", "H -0.745 1.134 -1.959", "H 2.297 0.611 1.129", "H -1.241 -0.663 -0.252", "H -0.512 3.096 -0.569", "H 0.660 4.015 2.466", "H -1.614 3.276 2.626", "H -1.032 5.047 1.112", "H -0.725 -1.833 -2.123", "H -1.006 -3.540 0.676", "H 1.031 -2.538 0.840", "H 0.453 0.011 -1.921", "H -1.850 -3.127 -0.532", "H -0.146 -1.717 1.365", "H 2.131 -1.117 -0.320", "H 1.519 -2.103 -1.336"], "saddle 2": ["N 0.982 -1.577 1.346", "Si -0.232 -1.593 -0.169", "O -0.499 -3.197 0.197", "O 1.008 -1.087 -1.122", "N -1.230 -0.285 0.601", "Si -3.010 -0.462 0.599", "F 0.420 0.717 -2.853", "F 1.196 2.898 0.247", "F -1.397 -1.622 -1.431", "O -0.747 1.734 -0.833", "O 1.939 1.083 1.928", "O 2.474 2.246 -2.030", "H 0.554 -1.917 2.213", "H 1.783 -2.189 1.164", "H -1.140 -3.637 -0.381", "H 0.772 -0.492 -1.892", "H -0.342 1.373 -1.689", "H -3.552 0.105 -0.652", "H -3.394 -1.881 0.745", "H -3.503 0.314 1.760", "H 1.367 -0.629 1.537", "H -0.907 -0.012 1.536", "H -0.986 0.741 -0.105", "H 0.011 2.244 -0.378", "H 2.905 1.126 1.973", "H 1.677 1.796 1.275", "H 2.081 2.534 -1.172", "H 1.770 1.671 -2.414"], "intermediate 2": ["N 0.405 -3.495 -0.107", "Si -0.180 -1.668 0.192", "O 1.141 -1.429 1.130", "O -0.233 -1.465 -1.437", "N -0.901 0.127 0.546", "Si -2.641 0.327 0.932", "F 1.072 0.804 2.313", "F -0.400 1.028 -2.057", "F -1.518 -2.307 0.909", "O -0.408 3.417 -0.796", "O 2.211 1.132 -1.746", "O 1.918 2.615 0.623", "H 0.516 -4.015 0.769", "H -0.250 -4.026 -0.689", "H 1.205 -0.557 1.634", "H -0.351 -0.536 -1.782", "H -0.480 2.596 -1.334", "H -3.430 -0.370 -0.103", "H -2.886 -0.222 2.280", "H -2.939 1.776 0.910", "H 1.312 -3.526 -0.584", "H -0.313 0.552 1.300", "H -0.691 0.689 -0.303", "H 0.370 3.234 -0.223", "H 2.490 0.218 -1.589", "H 1.232 1.076 -1.910", "H 2.137 2.079 -0.172", "H 1.612 1.946 1.293"], "saddle 3": ["N 2.043 -1.239 1.096", "Si 0.241 -1.038 0.807", "O 0.181 -1.243 -0.776", "O -0.097 0.368 1.508", "N -2.545 -1.026 0.408", "Si -3.345 -0.014 1.558", "F 3.189 0.908 0.099", "F -0.280 -2.256 1.712", "F -1.486 -0.141 -2.135", "O 1.019 2.357 0.248", "O 2.371 0.036 -2.251", "O 0.194 1.885 -2.376", "H 2.276 -1.319 2.093", "H 2.433 -2.070 0.636", "H -0.567 -0.792 -1.371", "H 0.272 1.200 1.058", "H -2.792 -2.016 0.398", "H -2.986 1.394 1.267", "H -4.834 -0.116 1.533", "H -2.916 -0.378 2.932", "H 2.574 -0.389 0.718", "H -2.480 -0.680 -0.556", "H 1.910 1.912 0.189", "H 0.658 2.289 -0.669", "H 2.771 0.402 -1.419", "H 1.690 -0.576 -1.910", "H -0.510 1.188 -2.309", "H 1.013 1.354 -2.488"], "the products' complex": ["N -0.196 -0.640 1.345", "Si -0.228 -2.438 0.597", "O 1.166 -2.709 1.488", "O -0.198 -1.902 -0.951", "N -2.032 1.302 0.004", "Si -1.831 2.847 0.751", "F 0.137 0.529 -1.704", "F -0.317 -4.058 0.110", "F -1.691 -2.585 1.343", "O 3.359 -0.911 1.040", "O 2.022 1.283 -0.098", "O -0.023 0.799 -4.293", "H 0.665 -0.128 1.122", "H -0.262 -0.666 2.367", "H 1.506 -3.614 1.420", "H 0.101 -0.088 -4.660", "H -0.078 -0.939 -1.189", "H -2.681 2.902 1.966", "H -0.400 2.978 1.128", "H -2.181 4.024 -0.096", "H -0.977 -0.045 1.003", "H -2.981 0.997 -0.216", "H 2.641 -1.549 1.222", "H 2.903 -0.133 0.649", "H 1.300 1.034 -0.742", "H 1.628 1.957 0.476", "H -1.395 1.078 -0.774", "H 0.044 0.678 -3.308"]}, "run_times": ["search by a learned potential (OrbMol-v2) plus a model of solvation (28 atoms): 837 s on 32 vCPUs (AMD EPYC).", "convergence of saddles, with the descents to their ends, by B3LYP-D4 in C-PCM water, in PySCF, 3 runs (28 atoms): 675 to 791 s each on 8 vCPUs (AMD EPYC, Intel Xeon).", "relaxation of the lowest candidates by B3LYP-D4 in C-PCM water, in PySCF, 4 runs (28 atoms): 384 to 718 s each on 8 vCPUs (AMD EPYC).", "vibrations by B3LYP-D4 in C-PCM water, in PySCF, 7 runs (28 atoms): 576 to 782 s each on 32 vCPUs (AMD EPYC, Intel Xeon).", "search by a learned potential (OrbMol-v2) plus a model of solvation, 2 runs (14 atoms): 58 to 416 s each on 16 vCPUs (AMD EPYC).", "relaxation of the lowest candidates by B3LYP-D4 in C-PCM water, in PySCF, 5 runs (2 to 14 atoms): 12 to 165 s each on 4 vCPUs (AMD EPYC).", "vibrations by B3LYP-D4 in C-PCM water, in PySCF (14 atoms): 113 s on 16 vCPUs (AMD EPYC).", "vibrations by B3LYP-D4 in C-PCM water, in PySCF, 4 runs (2 to 14 atoms): 7 to 177 s each on 4 vCPUs (AMD EPYC).", "search by a learned potential (OrbMol-v2) plus a model of solvation, 3 runs (2 to 9 atoms): 11 to 216 s each on 4 vCPUs (AMD EPYC).", "def2-TZVPD single points in PySCF, in four functionals in SMD water, and in ωB97M-V also in C-PCM and a vacuum, 12 runs (2 to 28 atoms): 11 to 1,895 s each on 4 vCPUs (AMD EPYC, Intel Xeon)."]}